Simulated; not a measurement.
{"formula": "UVCl6", "space_group": "C2/m", "property": "orbital make-up of the electronic states", "method": {"name": "r²SCAN+U+rVV10 (U = 1 eV on V), with Löwdin's projections of the states", "program": "our DFT code", "known_error": "In our tests on eleven compounds of Cr to Ni, VASP's U, which acts on other orbitals than our DFT code's, gave the d states 1 to 9 points more of the valence edge, in one made the lowest empty state another band's, and moved the d states' centre up by up to 0.4 eV and the anion's p down by up to 0.6 in the five where those were compared, while another choice of orbitals often changes a share by 10 to 60% of itself."}, "notes": ["Our DFT code projects the states on free atoms' orbitals, made orthogonal by Löwdin's method, and our own script averages over energy, so counts and shares are approximate.", "A shell's centre is the mean energy of the middle 80% of its filled states, over all its element's atoms, and its marks are the means around their 10% and 90% points. Its count includes its share of the bonds, so a formally empty shell has one too.", "The U lowers the filled states of the shell that it acts on and raises the empty ones, so these figures depend on its size.", "In reality the 5f states of U are much changed by spin–orbit coupling and by correlation, which are left out, so their figures are only a rough guide.", "The shares of the highest filled and the lowest empty state are means over any states that are degenerate with them. Those within 0.3 eV can differ, since a flatter band nearby can outweigh that state.", "The rest of the states lies in shells that aren't named, such as most elements' outer s, or in no orbital, as between the atoms. Most metals' empty p shells aren't projected on, so their neighbours' counts and shares take in part of that weight.", "The d shell of U is wide enough to take in part of the neighbours' states, so its weight in the filled states can be too high.", "The remaining notes are on the crystal's structure and ground state.", "A partly filled 5f shell has several states in r²SCAN, and a calculation can end in one that is up to 0.1 eV per atom above the lowest, with another gap and another ranking of the magnetic orders. In our tests against measurement, r²SCAN bound uranium's fluorides and chlorides too strongly, by 0.06 to 0.24 eV per atom, and most at its highest valences.", "The ground state's moments on uranium are the spins alone, without the orbital moments that spin–orbit coupling brings. The real moments on uranium, and their order, may be quite different, or they may vanish.", "r²SCAN puts the filled 5f levels of uranium too high and the empty ones too low, so the real gap may be much wider than r²SCAN's, as it was by 1.5 to 2 eV in our tests of three dioxides.", "r²SCAN+U+rVV10 can choose the wrong magnetic order, or give one to a crystal that really has none."], "caution": "The crystal's structure or ground state is in some doubt; see the notes after the results.", "values": {"filled_shells": {"U 6d": {"electrons_per_atom": 2.1, "centre_eV": null, "lower_mark_eV": null, "upper_mark_eV": -2.9}, "U 5f": {"electrons_per_atom": 2.8, "centre_eV": -0.81, "lower_mark_eV": -3.2, "upper_mark_eV": 0.0}, "V 3d": {"electrons_per_atom": 3.6, "centre_eV": -1.02, "lower_mark_eV": -4.1, "upper_mark_eV": -0.1}, "Cl 3p": {"electrons_per_atom": 5.3, "centre_eV": -3.31, "lower_mark_eV": -4.6, "upper_mark_eV": -2.1}}, "shares_within_0.3_eV_of_the_valence_band_top_percent": {"V 3d": 49, "U 5f": 39, "Cl 3p": 11, "U 6d": 1, "the rest": 1}, "shares_within_0.3_eV_of_the_conduction_band_bottom_percent": {"U 5f": 90, "Cl 3p": 7, "V 3d": 2, "the rest": 1}, "shares_of_the_highest_filled_state_percent": {"U 5f": 69, "V 3d": 23, "Cl 3p": 7, "the rest": 1}, "shares_of_the_lowest_empty_state_percent": {"U 5f": 93, "Cl 3p": 6, "the rest": 1}}, "structure": {"cell": {"a": 6.334, "b": 10.928, "c": 6.311, "beta": 107.88}, "sites": [["U", "2a", 0, 0, 0], ["V", "2d", 0, 0.5, 0.5], ["Cl", "4i", 0.2559, 0, 0.74], ["Cl", "8j", 0.2341, 0.3396, 0.7381]], "relaxed_in": "r²SCAN+U+rVV10 (U = 1 eV on V)", "starting_structure": "a calculated one from the Alexandria database"}, "ground_state": {"method": "r²SCAN+U+rVV10", "program": "our DFT code", "energy_above_hull_meV_per_atom": 49, "magnetic_order": "antiferromagnetic", "kind_of_order_is_decided_in_this_method": false}, "notes_on_the_results": {"notes": ["Part of U 6d lies far down, among the s bands, which pull its lower mark down to −15.6 eV, and can pull its centre too, which comes out at −6.21 eV, so neither is given as a value.", "Energies are from the valence-band top, and states are counted down to −12 eV, or −17 for U 6d, V 3d and Cl 3p. A shell may have gaps between its marks, so its centre is a mean and needn't be a level. Weight in a distant band can pull a mark far out, and the centre too.", "The remaining notes are on the crystal's structure and ground state.", "The magnetic order is undecided, since the lowest states are too close to rank with confidence.", "The gap depends on the order: in r²SCAN+U+rVV10 and on the same k-points, another state, with a net moment of 5.0 μB per formula unit, has a gap that is 0.09 eV narrower."]}, "run_times": {"this_property": ["Our DFT code, r²SCAN+U+rVV10 single point with density of states (16 atoms, 80 k-points, 480-point k-mesh for the density of states, spin-polarised): 4.8 min on 16 vCPUs (Intel Xeon)."]}}